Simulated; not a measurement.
{"material": "amorphous Co₇₃B₁₅Ga₁₂", "nominal_atomic_percent": {"B": 15.0, "Co": 73.0, "Ga": 12.0}, "how_its_cells_were_made": "The learned potential PET-OMat-S 1.0 cooled 4 melts of about 100 atoms (starting temperature 2600 to 2900 K) at 70 to 81 K/ps, with its pressure corrected to DFT's, to 45% of their starting temperature, and then to 300 K in a few ps. VASP, in r²SCAN at one k-point, with collinear spin from a ferromagnetic start, then relaxed each glass's atoms and volume at 0 K. So fast a quench leaves more disorder than a real glass has, and the composition may really crystallise or unmix.", "cell": "Number 3 of 4. One cell's values scatter about the glass's.", "atoms_in_the_cell": {"B": 15, "Co": 73, "Ga": 12}, "structure": {"method": "A learned potential's quench, relaxed in r²SCAN by VASP.", "cubic_cell_side_angstrom": 10.154, "positions_angstrom": {"B": [[9.4, 9.71, 9.91], [3.09, 4.38, 9.45], [9.82, 6.26, 0.41], [6.45, 3.96, 7.22], [5.07, 1.77, 5.68], [2.3, 6.26, 2.05], [7.46, 6.41, 4.3], [6.77, 8.28, 9.35], [4.43, 7.96, 4.35], [8.49, 1.25, 2.72], [4.66, 2.91, 1.85], [3.87, 0.74, 4.93], [8.03, 3.79, 1.22], [2.06, 0.51, 8.03], [7.72, 8.55, 2.1]], "Co": [[8.93, 5.54, 2.04], [2.84, 5.32, 3.86], [4.54, 3.16, 7.49], [6.67, 1.83, 6.87], [3.32, 2.73, 5.15], [0.18, 10.08, 7.93], [1.37, 4.4, 8.42], [3.5, 4.81, 1.27], [7.04, 6.69, 8.09], [2.8, 2.1, 8.91], [7.71, 5.4, 10.08], [9.07, 3.21, 2.92], [9.32, 9.73, 1.81], [1.77, 2.59, 6.9], [5.82, 10.02, 5.22], [8.3, 10.13, 6.32], [7.19, 7.93, 5.85], [0.19, 2.42, 8.79], [0.58, 7.3, 1.9], [2.42, 8.66, 7.52], [0.23, 8.73, 6.04], [7.36, 9.9, 0.16], [0.01, 4.48, 6.57], [8.42, 7.72, 0.4], [6.3, 8.21, 3.64], [6.47, 9.46, 7.69], [0.98, 6.77, 4.68], [0.99, 0.68, 10.05], [9.64, 1.87, 6.56], [8.67, 8.5, 8.2], [3.15, 7.47, 0.49], [4.89, 8.12, 6.48], [9.53, 6.08, 8.63], [4.45, 3.04, 10.08], [0.7, 8.2, 9.65], [1.57, 5.81, 0.08], [1.23, 6.66, 7.28], [8.26, 9.58, 4.15], [2.68, 7.8, 3.24], [5.99, 4.54, 1.33], [6.73, 0.12, 2.56], [4.63, 8.14, 8.74], [8.94, 7.53, 3.53], [9.72, 4.13, 0.11], [4.95, 1.79, 3.53], [5.74, 6.83, 0.17], [4.79, 4.23, 3.36], [2.34, 0.89, 3.62], [2.78, 3.1, 2.8], [5.08, 5.72, 6.9], [5.41, 6.14, 4.66], [5.71, 3.62, 5.36], [8.86, 1.81, 0.71], [1.52, 0.62, 5.9], [7.31, 5.39, 6.05], [3.25, 6.24, 8.42], [6.85, 2.5, 2.18], [3.26, 9.89, 9.55], [5.34, 1.12, 1.05], [7.26, 1.66, 4.41], [8.37, 3.89, 8.06], [6.96, 2.91, 9.76], [7.15, 4.51, 3.56], [4.32, 9.68, 3.12], [3.11, 6.9, 5.69], [0.97, 4.71, 2.27], [6.97, 6.6, 2.24], [1.79, 3.27, 0.48], [9.88, 1.12, 4.28], [3.9, 0.56, 7.01], [9.41, 5.24, 4.33], [3.09, 1.35, 1.28], [2.97, 9.14, 5.21]], "Ga": [[5.46, 4.88, 9.08], [2.83, 4.72, 6.36], [0.98, 3.36, 4.5], [9.17, 6.75, 6.32], [0.69, 9.13, 3.75], [8.22, 1.14, 8.55], [8.29, 3.39, 5.46], [2.03, 9.35, 1.51], [5.35, 1.09, 8.88], [0.69, 1.79, 2.08], [5.12, 8.97, 0.94], [4.6, 6.64, 2.37]]}}, "density": {"method": "The volume that VASP's r²SCAN gave after the learned potential's quench.", "known_error": "Against 31 measured amorphous metals it was 3% high on average, and its root-mean-square error in a change was 9%.", "g_per_cm3": 8.41}}